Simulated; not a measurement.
{"series": "the step H in the O vacancy + H on a nearby anion → the vacancy + H₂, in a cell of charge +2, at the O vacancy of amorphous HfO₂ in a stack of HfO₂ on Si(001), by its depth at interface 1, the upper (001) face of Si under HfO₂", "what_changes": "its depth, and with it the local bonds and strain, which differ from site to site", "about": "These values are gathered from the members' own records, and the series may have further members that aren't given here. A pair of members is compared in the methods that have both. The methods disagree on it if two put it in opposite orders, each by more than any stated margin, and it's otherwise too close to tell if one is within that margin. Signs are counted likewise. A percentage is null where the mean size is within the margin. Agreement between methods doesn't show that they're right.", "quantities": [{"quantity": "the barrier from the start, in eV", "methods_and_checks": ["Plane-wave PAW DFT, with waves that fade out about a cutoff of 510 eV and end at 561, the one k-point (¼, ¼, ¼) and 0.01 eV of Gaussian smearing. A learned potential proposed each route, and r²SCAN and HSE06 each relaxed its ends and its elastic band, unless a member's note says otherwise. The other hybrids are single points on HSE06's path, and the other functionals on r²SCAN's. Each member has its own lowest route, so the partner atoms can differ, as well as what the series changes. A route has a start and an end. Each is this route's own local minimum, with the reactants or the products side by side, and their lowest form can lie well under it. Against 10 measured activation energies of H₂'s reaction with dangling bonds and of the H's loss, with zero-point terms, HSE06 was 0.35 eV off on average (16% of their size). That missed our marks, but beat predicting no change between like cases. The others' mean misses were: HISS 0.36 eV (17%), r²SCAN 0.39 eV (18%). At the Si and Ge of a channel, its barriers counted from H₂ in the gas were on average 0.33 eV too low (21%), and its energies to free an H atom 0.48 eV too high (18%). Some of the measured barriers count from H₂ dissolved in the oxide, which could move that first error by 0.1 eV (6%) either way. Those are all in Si, SiGe, SiC or SiO₂, and no other material's, passivant's or step's energy was checked."], "members": [{"member": "at a depth of 1.1 Å (O109, which was bonded to two Hf and one Si)", "note": "In r²SCAN the end's H₂ is stretched, so it is bound to the site and not free. In r²SCAN the end lies under 0.03 eV below the top, and so is hardly a minimum.", "HSE06": 2.87, "HISS": 3.11, "r²SCAN": 2.7}, {"member": "at a depth of 2.7 Å (O226, which was bonded to three Hf)", "note": "In HSE06 O177 has left its own site at the end, and lies 0.2 Å from the vacancy's. So the vacancy has moved, and the energies that use the end include that move. The two paths differ in whether Hf224–H238 and O128–Hf217 change, so some of the functionals' spread may come from that."}, {"member": "at a depth of 6.5 Å (O140, which was bonded to three Hf)", "note": "In HSE06 and r²SCAN the end reacted as it relaxed, so it was relaxed again with Hf190–H238, Hf148–H238 and Hf171–H238 held apart, at about a learned potential's distance. It is no minimum, and energies that count from it depend on that distance. In HSE06 and r²SCAN the end's H₂ is stretched, so it is bound to the site and not free. In HSE06 and r²SCAN the program warned that the band's barrier is doubtful. In HSE06 and r²SCAN no point of the path is higher than its end, which stands for the top.", "HSE06": 1.1, "HISS": 1.18, "r²SCAN": 0.96}]}, {"quantity": "the reverse barrier, in eV", "methods_and_checks": ["Plane-wave PAW DFT, with waves that fade out about a cutoff of 510 eV and end at 561, the one k-point (¼, ¼, ¼) and 0.01 eV of Gaussian smearing. A learned potential proposed each route, and r²SCAN and HSE06 each relaxed its ends and its elastic band, unless a member's note says otherwise. The other hybrids are single points on HSE06's path, and the other functionals on r²SCAN's. Each member has its own lowest route, so the partner atoms can differ, as well as what the series changes. A route has a start and an end. Each is this route's own local minimum, with the reactants or the products side by side, and their lowest form can lie well under it. Against 10 measured activation energies of H₂'s reaction with dangling bonds and of the H's loss, with zero-point terms, HSE06 was 0.35 eV off on average (16% of their size). That missed our marks, but beat predicting no change between like cases. The others' mean misses were: HISS 0.36 eV (17%), r²SCAN 0.39 eV (18%). At the Si and Ge of a channel, its barriers counted from H₂ in the gas were on average 0.33 eV too low (21%), and its energies to free an H atom 0.48 eV too high (18%). Some of the measured barriers count from H₂ dissolved in the oxide, which could move that first error by 0.1 eV (6%) either way. Those are all in Si, SiGe, SiC or SiO₂, and no other material's, passivant's or step's energy was checked."], "members": [{"member": "at a depth of 1.1 Å (O109, which was bonded to two Hf and one Si)", "note": "In r²SCAN the end's H₂ is stretched, so it is bound to the site and not free. In r²SCAN the end lies under 0.03 eV below the top, and so is hardly a minimum.", "HSE06": 0.03, "HISS": 0.05, "r²SCAN": 0.0}, {"member": "at a depth of 2.7 Å (O226, which was bonded to three Hf)", "note": "In HSE06 O177 has left its own site at the end, and lies 0.2 Å from the vacancy's. So the vacancy has moved, and the energies that use the end include that move. The two paths differ in whether Hf224–H238 and O128–Hf217 change, so some of the functionals' spread may come from that.", "HSE06": 1.62, "HISS": 1.71, "r²SCAN": 1.63}, {"member": "at a depth of 6.5 Å (O140, which was bonded to three Hf)", "note": "In HSE06 and r²SCAN the end reacted as it relaxed, so it was relaxed again with Hf190–H238, Hf148–H238 and Hf171–H238 held apart, at about a learned potential's distance. It is no minimum, and energies that count from it depend on that distance. In HSE06 and r²SCAN the end's H₂ is stretched, so it is bound to the site and not free. In HSE06 and r²SCAN the program warned that the band's barrier is doubtful. In HSE06 and r²SCAN no point of the path is higher than its end, which stands for the top.", "HSE06": 0.0, "HISS": 0.0, "r²SCAN": 0.0}], "agreement": {"margin": 0.05, "all methods": {"on_each_member's_sign": {"agree": 1, "disagree": 0, "too_close_to_tell": 2}, "on_each_pair's_order": {"agree": 2, "disagree": 0, "too_close_to_tell": 1}}, "HISS against HSE06": {"on_each_member's_sign": {"agree": 1, "disagree": 0, "too_close_to_tell": 2}, "on_each_pair's_order": {"agree": 2, "disagree": 0, "too_close_to_tell": 1}, "mean_difference": 0.0367, "mean_absolute_difference_as_percent_of_the_mean_size": 6.7, "mean_absolute_difference_in_changes_between_members_as_percent_of_their_mean_size": 5.6}, "r²SCAN against HSE06": {"on_each_member's_sign": {"agree": 1, "disagree": 0, "too_close_to_tell": 2}, "on_each_pair's_order": {"agree": 2, "disagree": 0, "too_close_to_tell": 1}, "mean_difference": -0.00667, "mean_absolute_difference_as_percent_of_the_mean_size": 2.4, "mean_absolute_difference_in_changes_between_members_as_percent_of_their_mean_size": 2.5}}}, {"quantity": "the reaction energy, in eV", "methods_and_checks": ["Plane-wave PAW DFT, with waves that fade out about a cutoff of 510 eV and end at 561, the one k-point (¼, ¼, ¼) and 0.01 eV of Gaussian smearing. A learned potential proposed each route, and r²SCAN and HSE06 each relaxed its ends and its elastic band, unless a member's note says otherwise. The other hybrids are single points on HSE06's path, and the other functionals on r²SCAN's. Each member has its own lowest route, so the partner atoms can differ, as well as what the series changes. A route has a start and an end. Each is this route's own local minimum, with the reactants or the products side by side, and their lowest form can lie well under it. Against 10 measured activation energies of H₂'s reaction with dangling bonds and of the H's loss, with zero-point terms, HSE06 was 0.35 eV off on average (16% of their size). That missed our marks, but beat predicting no change between like cases. The others' mean misses were: HISS 0.36 eV (17%), r²SCAN 0.39 eV (18%). At the Si and Ge of a channel, its barriers counted from H₂ in the gas were on average 0.33 eV too low (21%), and its energies to free an H atom 0.48 eV too high (18%). Some of the measured barriers count from H₂ dissolved in the oxide, which could move that first error by 0.1 eV (6%) either way. Those are all in Si, SiGe, SiC or SiO₂, and no other material's, passivant's or step's energy was checked."], "members": [{"member": "at a depth of 1.1 Å (O109, which was bonded to two Hf and one Si)", "note": "In r²SCAN the end's H₂ is stretched, so it is bound to the site and not free. In r²SCAN the end lies under 0.03 eV below the top, and so is hardly a minimum.", "HSE06": 2.84, "HISS": 3.06, "r²SCAN": 2.7}, {"member": "at a depth of 2.7 Å (O226, which was bonded to three Hf)", "note": "In HSE06 O177 has left its own site at the end, and lies 0.2 Å from the vacancy's. So the vacancy has moved, and the energies that use the end include that move. The two paths differ in whether Hf224–H238 and O128–Hf217 change, so some of the functionals' spread may come from that."}, {"member": "at a depth of 6.5 Å (O140, which was bonded to three Hf)", "note": "In HSE06 and r²SCAN the end reacted as it relaxed, so it was relaxed again with Hf190–H238, Hf148–H238 and Hf171–H238 held apart, at about a learned potential's distance. It is no minimum, and energies that count from it depend on that distance. In HSE06 and r²SCAN the end's H₂ is stretched, so it is bound to the site and not free. In HSE06 and r²SCAN the program warned that the band's barrier is doubtful. In HSE06 and r²SCAN no point of the path is higher than its end, which stands for the top.", "HSE06": 1.1, "HISS": 1.18, "r²SCAN": 0.96}]}]}